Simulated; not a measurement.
{"formula": "CsErZnSe3", "space_group": "Cmcm", "property": "relaxed structure and formation energy", "method": {"name": "r²SCAN+rVV10", "program": "our DFT code", "known_error": "On compounds with a large volume per atom in our tests, it missed measured formation enthalpies by 0.06 eV per atom and volumes by 1.7% on average. Its competing phases and elements may have used any of our builds. Put on one zero, their energies agreed within 0.13 meV per atom in nine of ten, but about one magnetic run in fifty ended in another state."}, "notes": ["A learned potential took the relaxation's first steps, and DFT finished it. No distortion of lower symmetry was looked for, except any that an order of spins or orbitals brings, so the crystal may be unstable against one.", "The hull is built from a list of measured and predicted phases of these elements, in the same method. Most of those were relaxed by a learned potential and then loosely by DFT, which in a few left the potential's cell as it was.", "A label such as Se1 counts that element's sites, in the structure's order.", "The formation energy is relative to bcc Cs, hcp Er (taken without spin, though weak 5d moments would lower that metal by about 20 meV per atom in r²SCAN with 4f frozen), hcp Zn and trigonal Se.", "Our list of phases has no other structure of this formula, so none was compared.", "Er is calculated as trivalent, with its 4f electrons held in the core, so their moment and levels are left out. Its PAW file is pslibrary's, regenerated with an added f projector that was set by agreement with VASP.", "Holding 4f in the core leaves false steps in formation energy from one lanthanide to the next. The energy above the hull mostly cancels these steps. A frozen 4f shell overstates the lanthanides' contraction. In our r²SCAN tests against measured cells, insulators' volumes were typically 2% too large with Pr or Nd and 1 to 2% too small with Dy to Tm, against 0.5% too large with Y, La or Lu.", "The gap in r²SCAN+rVV10 is usually too narrow, but the 4f levels that are left out, above all Pr's and Tb's, can really lie inside a wide gap, and make the real one narrower still."], "structure": {"cell": {"a": 4.092, "b": 15.799, "c": 10.8}, "sites": [["Cs", "4c", 0, 0.2587, 0.25], ["Er", "4a", 0, 0, 0], ["Zn", "4c", 0, 0.5407, 0.25], ["Se", "4c", 0, 0.946, 0.25], ["Se", "8f", 0, 0.3817, 0.5564]], "relaxed_in": "r²SCAN+rVV10", "before_relaxation": {"source": "a measured one from the Crystallography Open Database", "space_group": "Cmcm", "cell": {"a": 4.117, "b": 15.816, "c": 10.857}, "sites": [["Cs", "4c", 0, 0.2589, 0.25], ["Er", "4a", 0, 0, 0], ["Zn", "4c", 0, 0.5405, 0.25], ["Se", "4c", 0, 0.9456, 0.25], ["Se", "8f", 0, 0.3819, 0.5566]]}}, "values": {"formation_energy_eV_per_atom": -1.664, "energy_above_hull_meV_per_atom": 0, "band_gap_eV": 2.57, "gap_is_direct": false, "least_direct_gap_eV": 2.63, "density_g_per_cm3": 5.73, "volume_Å3_per_atom": 29.09, "magnetic_order_without_4f_moments": "none", "dimensions_of_bonding": 3, "is_polar": false, "nearest_neighbours_Å": {"Zn–Se": 2.42, "Er–Se": 2.83, "Cs–Se": 3.6}, "neighbours": {"Cs": "8 Se (2 at 3.60, 4 at 3.67 and 2 at 3.84 Å)", "Er": "6 Se (2 at 2.83 and 4 at 2.84 Å) [ErSe₆ octahedron]", "Zn": "4 Se (2 at 2.42 and 2 at 2.54 Å) [ZnSe₄ tetrahedron, angles 107 to 119°]", "Se1": "2 Zn at 2.54 Å (108° apart), 2 Er at 2.83 Å and 2 Cs at 3.60 Å", "Se2": "1 Zn at 2.42 Å, 2 Er at 2.84 Å and 3 Cs (2 at 3.67 and 1 at 3.84 Å)"}, "shortest_distances_of_other_pairs_Å": {"Er–Zn": 3.45}, "lowest_mixture_of_other_formulas": [{"formula": "CsErSe2", "space_group": "R-3m", "share_of_atoms": 0.667, "formation_energy_eV_per_atom": -2.033, "structure_is_by_analogy": true}, {"formula": "ZnSe", "space_group": "F-43m", "share_of_atoms": 0.333, "formation_energy_eV_per_atom": -0.828, "structure_is_from": "the Materials Project"}], "energy_above_that_mixture_meV_per_atom": -33}, "measured": ["Measured at 153 K: a = 4.117 Å, b = 15.816 Å and c = 10.857 Å (Mitchell et al., Inorganic Chemistry, 2002; COD 4317674). The relaxed volume is 1.2% smaller. In the measured cell, the relaxed fractional coordinates put every atom within 0.01 Å of its measured place.", "The measured optical gap is 2.56 eV, for the face normal to the 10.9 Å axis, at an unstated temperature, by optical absorption, on a single crystal, taken here to be of the form with space group Cmcm (Mitchell and co-authors). The calculation holds the 4f electrons of Er in the core, and so leaves out their levels, which may set a measured gap.", "Measured: density 5.66 g/cm³ (orthorhombic, 153 K, calculated from lattice parameters).", "Measured: density 5.66 g/cm³ (orthorhombic, 153 K, X-ray density from lattice parameters).", "Measured: volume 29.45 Å³/atom (153 K, diffraction)."], "notes_on_the_results": {"notes": ["Through its 6 Se, Er shares edges with 2 Er and 4 Zn, and corners with 2 Er (Er–Se–Er 145°). Through its 4 Se, Zn shares edges with 4 Er, and corners with 2 Zn (Zn–Se–Zn 108°). That count leaves out Cs.", "The relaxed crystal is itself among the listed phases, one from the Materials Project, and the Materials Project or the COD lists a sample in its space group.", "No moments survive from a start with parallel spins.", "The band gap is indirect, from Γ to the zone-boundary point k = (0, 1, 0). The least direct gap lies at Γ. Here k is in the reciprocal axes of the conventional cell."]}, "run_times": {"relaxation_and_ground_state": ["The learned potential PET-OMat, first guess at the structure, which DFT may not use (12 atoms): 10 s on 4 vCPUs (AMD EPYC).", "Our DFT code, r²SCAN+rVV10 single point, 2 runs (12 atoms): 23 s (120 k-points) and 41 s (48 k-points, spin-polarised) on 4 vCPUs (Intel Xeon).", "Our DFT code, r²SCAN+rVV10 relaxation (12 atoms, 48 k-points, 5 steps): 9 s on 16 vCPUs (AMD EPYC).", "Our DFT code, r²SCAN+rVV10 single point with band energies (12 atoms, 48 k-points, bands at 49 k-points): 9 s on 16 vCPUs (AMD EPYC).", "Our DFT code, r²SCAN+rVV10 single point with band energies (12 atoms, 48 k-points, bands at 8 k-points): 16 s on 4 vCPUs (Intel Xeon).", "Together these used 11 vCPU-minutes."]}}